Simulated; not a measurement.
{"formula": "Nb2AlC", "space_group": "P6_3/mmc", "property": "relaxed structure and ground state", "method": {"name": "r²SCAN+rVV10", "program": "dft", "in_general": "The crystal is relaxed with density functional theory in a plane-wave PAW code, using r²SCAN+rVV10, with spin. That is r²SCAN, a meta-GGA functional, with the nonlocal rVV10 term for dispersion forces. DFT starts from a learned potential's guess (PET-MAD or PET-OMat) where that lies near the starting structure, and from the starting structure too where the guess goes far. A few collinear magnetic orders are tried wherever a moment survives, and the relaxation keeps the starting symmetry unless such an order lowers it. All this is at 0 K, for perfectly ordered crystals, without zero-point energy, spin–orbit coupling or a Hubbard U."}, "values": {"volume_Å3_per_atom": 14.47, "density_g_per_cm3": 6.45, "formation_energy_eV_per_atom": -0.604, "cohesive_energy_eV_per_atom": 6.85, "band_gap_eV": 0.0, "magnetic_order": "none"}, "structure": {"cell": {"a": 3.097, "c": 13.937}, "sites": [["Nb", "4f", "1/3", "2/3", 0.5896], ["Al", "2c", "1/3", "2/3", 0.25], ["C", "2a", 0, 0, 0]], "relaxed_in": "r²SCAN+rVV10", "starting_structure": "a calculated one from the Materials Project", "before_relaxation": {"space_group": "P6_3/mmc", "cell": {"a": 3.123, "c": 13.938}, "sites": [["Nb", "4f", "1/3", "2/3", 0.5897], ["Al", "2c", "1/3", "2/3", 0.25], ["C", "2a", 0, 0, 0]]}}, "notes_on_the_results": {"notes": ["Relaxed Nb₂AlC: space group P6_3/mmc, 8 atoms in the primitive cell, 14.47 Å³ per atom, 6.45 g/cm³", "Neighbours: Nb has 3 C at 2.18 Å, 3 Al at 2.86 Å and 9 Nb (3 at 3.07 and 6 at 3.10 Å). Al has 6 Nb at 2.86 Å and 6 Al at 3.10 Å [anticuboctahedron]. C has 6 Nb at 2.18 Å [CNb₆ octahedron].", "Formation energy: −0.604 eV per atom, from bcc Nb (space group Im-3m), fcc Al (space group Fm-3m) and graphite (space group P6_3/mmc).", "Magnetism: no moments. No lower state came from starting with parallel spins.", "Band gap (r²SCAN+rVV10): none, so it is a metal. The density of states at the Fermi level, averaged over about 0.1 eV, is 0.38 per eV per atom."]}, "run_times": {"this_calculation": ["r²SCAN+rVV10 single point, 5 runs (8 atoms): from 7 s (363 k-points, light settings) to 22 s (128 k-points, spin-polarised) on 4 vCPUs (Intel Xeon), summing to 62 s.", "r²SCAN+rVV10 relaxation (8 atoms, 432 k-points, 5 steps): 4 s on 16 vCPUs (AMD EPYC).", "r²SCAN+rVV10 single point with band energies (8 atoms, 507 k-points, bands at 164 k-points): 6 s on 16 vCPUs (AMD EPYC).", "Together these used 6.8 vCPU-minutes."]}}